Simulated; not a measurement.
{"formula": "RhSnS", "space_group": "P2_1/c", "property": "spin–orbit splittings at the band edges", "method": {"name": "r²SCAN with spin–orbit coupling", "program": "dft", "known_error": "In our tests on 11 semiconductors with no atom heavier than tellurium, r²SCAN's split-off energies were typically 5% under the measured ones (in Carrier and Wei, arXiv:cond-mat/0403409), while its gaps are usually too narrow, and its spin splittings have had only one test against measurement (Sakano et al., arXiv:1205.3005)."}, "notes": ["The bands, and so the gap, were made self-consistent with spin–orbit coupling, with no atom moved.", "The crystal has an inversion, which with time reversal keeps every level twofold, so no band's spins are split.", "Coordinates of k are in the reciprocal axes of the conventional cell."], "caution": "The crystal's structure or ground state is in some doubt; see the notes after the results.", "values": {"r²SCAN_gap_without_the_coupling_eV": 0.25, "r²SCAN_gap_with_the_coupling_eV": 0.26, "valence_top_at": "near k = (0.34, 0, 0.23)", "conduction_bottom_at": "Γ", "valence_spin_splitting_meV": 0, "valence_spin_splitting_coefficient_α_eV_Å": 0, "conduction_spin_splitting_meV": 0, "conduction_spin_splitting_coefficient_α_eV_Å": 0}, "structure": {"cell": {"a": 6.234, "b": 6.208, "c": 6.264, "beta": 111.93}, "sites": [["Rh", "4e", 0.2024, 0.0128, 0.1945], ["Sn", "4e", 0.3516, 0.6319, 0.1272], ["S", "4e", 0.1499, 0.1313, 0.8186]], "relaxed_in": "r²SCAN", "starting_structure": "a calculated one from the Alexandria database"}, "ground_state": {"method": "r²SCAN", "program": "dft", "energy_above_hull_meV_per_atom": 0, "magnetic_order": "none"}, "notes_on_the_results": {"notes": ["Without the coupling, neither edge is a threefold level that lies clear of the other bands, so no split-off energy is given.", "The remaining notes are on the crystal's structure and ground state.", "In r²SCAN, a gap as narrow as this crystal's is often half the real one, or less."]}, "run_times": {"this_property": ["r²SCAN+SOC single point with band energies (12 atoms, 72 k-points, with a search for the band edges over many further k-points): 19 s on 16 vCPUs (AMD EPYC)."]}}